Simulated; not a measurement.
{"formula": "HfCrCo4", "space_group": "F-43m", "property": "optical response and colour of a metal", "method": {"name": "r²SCAN", "program": "dft", "known_error": "In our tests on 21 metals, its reflectance near 633 nm missed the measured one by 4 percentage points in the median, but by 19 to 28 in copper, TiN and AuAl₂, and in an earlier test by 38 in VN."}, "notes": ["The spectrum is that of independent particles, without local fields or spin–orbit coupling. The free electrons' damping isn't calculated, but taken as 0.1 eV. The transitions between bands are smeared by 0.1 eV, and their lifetimes, which would smooth peaks and dips, are left out.", "A reflectance is a flat surface's at normal incidence, and the colour is that of its mirror reflection in daylight. They and ε are means over polarisations. The film is free-standing and has that mean ε, and the sunlight is AM1.5G. The sphere is far smaller than the wavelength, and a value for a range is a mean over photon energy.", "These are the figures of the magnetic order that is given, and can change much with that order. The plasma energy and colour can be far off if the moments are false.", "The lowest plasmon is taken as the first energy at which ε₁ rises through zero with an ε₂ under 2, or under 5 if that zero is sharp. The strongest peak of energy loss can lie far higher. Over 8 eV ε₁ often grazes zero, so the plasmon can be many eV wide, and another zero could have counted. Its energy hasn't been tested against measurement.", "The remaining notes are on the crystal's structure and ground state.", "r²SCAN puts the magnetic metals Cr, Fe and Co too low in energy beside many of their compounds, so one that has been made can seem unstable, most of all where that element is among its competing phases.", "r²SCAN can give a metal moments that are too large, or that the real one lacks, and can choose the wrong order."], "structure": {"cell": {"a": 6.776}, "sites": [["Hf", "4a", 0, 0, 0], ["Cr", "4c", 0.25, 0.25, 0.25], ["Co", "16e", 0.6248, 0.6248, 0.6248]], "relaxed_in": "r²SCAN", "starting_structure": "a calculated one from the Alexandria database"}, "values": {"unscreened_plasma_energy_of_free_electrons_eV": 3.57, "lowest_plasmon_eV": 9.36, "interband_onset_eV": null, "reflectance_percent": {"450 nm": 57, "550 nm": 60, "633 nm": 60, "650 nm": 60}, "permittivity_at_633_nm": {"ε1": -2.4, "ε2": 27}, "interband_ε2": {"0.5 eV": 58, "0.75 eV": 46, "1 eV": 45, "1.25 eV": 56, "1.5 eV": 34, "2 eV": 26, "3 eV": 15, "5 eV": 8.0}, "plasmonic_quality_−ε1/ε2_at_633_nm": 0.09, "colour_CIELAB": {"L*": 82, "a*": -1, "b*": 3, "C*": 3}, "sunlight_absorbed_by_an_opaque_piece_percent": 38, "daylight_through_a_10_nm_film_percent": 18, "absorption_of_a_small_sphere_in_water_um2_per_um3": {"400 to 700 nm": 14, "700 to 1350 nm": 3.6}, "mean_interband_ε2_from_800_to_2500_nm": 48}, "ground_state": {"method": "r²SCAN", "program": "dft", "energy_above_hull_meV_per_atom": 43, "magnetic_order": "ferromagnetic"}, "notes_on_the_results": {"notes": ["The mean ε₁ first rises through zero at 0.78 eV, but with an ε₂ of 45 that is too damped to count as a plasmon. The lowest zero that is sharp, or has little loss, is the plasmon at 9.36 eV.", "Up to 8 eV, the mean ε₂ of the transitions between bands has a local peak of 57 at 1.2 eV. It is already over 1 at 0.3 eV, the lowest energy that is looked at, so no onset is given. A clear window, in which it stays under 1 just above the plasmon, is looked for only where the plasmon lies under 5 eV.", "The absorption of a small sphere of it in water has no strong, clear peak between 0.5 and 5 eV, but rises to 66 μm² per μm³ by 5 eV. The sphere's plasmon needs ε₁ near −3.5 and a small ε₂."]}, "run_times": {"this_property": ["r²SCAN single point with independent-particle optics (6 atoms, 11×11×11 k-mesh, 116 bands, k·p interpolation between the k-points, spin-polarised): 93 s on 4 vCPUs (AMD EPYC)."]}}